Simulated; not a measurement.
{"formula": "Cr3GaCN", "space_group": "P-3m1", "property": "magnetic ground state among collinear orders", "method": {"name": "r²SCAN", "program": "dft", "known_error": "On metals of V to Ni other than oxides and halides in our tests, it told rightly whether a magnet has a net moment or is an antiferromagnet in 82 of 96, made strong magnets' net moments 14% too large on average, and gave moments to 13 of 22 that have no magnetic order. Its competing phases and elements may have used any of our builds. Put on one zero, their energies agreed within 0.13 meV per atom in nine of ten, but about one magnetic run in fifty ended in another state."}, "notes": ["The moments are spins alone, and a site's is that within a sphere whose radius is about 0.4 of its atom's shortest bond.", "A label such as Cr1 counts that element's sites, in the structure's order.", "Plain r²SCAN's moments in the antiferromagnetic metals that we tested were about right where the measured ones are large, but 1 to 2 μB too high where those are about 2 μB or less. Plain r²SCAN also gives moments, small or large, to many metals that have no magnetic order."], "caution": "Some of these results are doubtful; see the notes after them.", "values": {"magnetic_order": "antiferromagnetic", "kind_of_order_is_decided_in_this_method": true, "net_moment_μB_per_formula_unit": 0.0, "site_moments_μB": {"Cr1": [1.73, -1.73], "Cr2": [2.26, -2.26], "Cr3": [1.71, -1.71], "Cr4": [2.32, -2.32], "Ga": [0.03, -0.03], "C": [0.04, -0.04], "N": [0.04, -0.04]}, "list_of_orders": [{"order": "the ground state's order (spins opposed in 1/3 of the Cr1–Cr3 pairs at 2.84 Å, 1/3 of the Cr2–Cr4 pairs at 2.90 Å, all at 4.10 Å and none of the Cr3–Cr4 pairs at 4.17 Å)", "energy_meV_per_magnetic_atom": -99}, {"order": "spins opposed in all of the Cr1–Cr3 pairs at 2.84 Å, all of the Cr2–Cr4 pairs at 2.90 Å, all at 4.10 Å and none of the Cr3–Cr4 pairs at 4.17 Å", "energy_meV_per_magnetic_atom": -49}, {"order": "spins opposed in 1/3 of the Cr1–Cr3 pairs at 2.84 Å, 1/3 of the Cr2–Cr4 pairs at 2.90 Å, all at 4.10 Å and all of the Cr3–Cr4 pairs at 4.17 Å", "energy_meV_per_magnetic_atom": -34}, {"order": "parallel spins", "energy_meV_per_magnetic_atom": 0}]}, "structure": {"cell": {"a": 2.905, "c": 17.666}, "sites": [["Cr", "1a", 0, 0, 0], ["Cr", "1b", 0, 0, 0.5], ["Cr", "2d", "1/3", "2/3", 0.1301], ["Cr", "2d", "1/3", "2/3", 0.3661], ["Ga", "2c", 0, 0, 0.2468], ["C", "2d", "1/3", "2/3", 0.93], ["N", "2d", "1/3", "2/3", 0.5694]], "relaxed_in": "r²SCAN", "starting_structure": "a calculated one from the Open Quantum Materials Database"}, "ground_state": {"method": "r²SCAN", "program": "dft", "energy_above_hull_meV_per_atom": 36}, "notes_on_the_results": {"notes": ["By their coarse meshes of k-points, the list's energies can be several meV off.", "Spins are opposed in 1/3 of the Cr1–Cr3 pairs at 2.84 Å and in 1/3 of the Cr2–Cr4 pairs at 2.90 Å. The pairs that N bridges at over 140° are Cr–N–Cr at 4.10 Å (178°), all opposed.", "This is the lowest state found from 44 collinear starts. The list's distances and energies, per Cr, are from rougher runs with fewer k-points, on one structure close to the final one. With the two compared states relaxed and with the full k-points, this state lies 104 meV per Cr below parallel spins. The list leaves out further states, from −32 up.", "In its magnetic order, a distortion strains the crystal by up to 2.1% and shifts atoms by up to 0.10 Å, which is averaged out in the structure that is given. Before that averaging, Cr4 has 3 N (2 at 2.01 and 1 at 2.07 Å)."]}}